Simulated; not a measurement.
{"formula": "Cu2ZnSiTe2Se2", "space_group": "Fmm2", "property": "phonon spectrum", "method": {"name": "harmonic phonons by finite displacements in r²SCAN", "program": "The DFT code for the forces and phonopy 4.13 for the dynamical matrices, with our own scripts for the force constants, their interpolation and the sums", "known_error": "In our tests of r²SCAN on insulators without moments, the highest optical frequency at Γ, without any longitudinal shift, was typically 1.3% from the measured one (91 crystals) and the entropy at 298 K 1.2% (62), with nine in ten within about 6 and 4%, but one soft polar mode was 30% too low. Those tests had phonopy's usual interpolation, and not this one, which hasn't been tested against measurement. It's least sure for the softest sound waves, which it can make too stiff or too soft, and so for the displacements, above all in layers, chains or molecules."}, "notes": ["The force constants are from frozen waves at 5 distinct wavevectors, on a superlattice that is at least 11 Å across.", "The LO–TO splitting is from Born charges and ε∞ found by perturbation theory with r²SCAN.", "The optical frequencies at Γ are without the shift of the longitudinal modes.", "The sums over the modes are given whether or not the crystal survives to each temperature, and leave out anharmonicity and thermal expansion.", "An instability between the calculated wavevectors could be missed, as could a weak one to a uniform strain.", "The Debye temperature is that of a Debye spectrum with the same mean frequency, and can lie far from the usual one, which rests on the sound waves.", "Wavevectors q are in the reciprocal axes of the conventional cell.", "The values leave out spin–orbit coupling.", "The remaining notes are on the crystal's structure and ground state.", "r²SCAN puts Cu's and Ag's filled d levels too high, so such a compound's gap is typically 0.6 to 1.1 eV too narrow, and can close."], "structure": {"cell": {"a": 8.094, "b": 8.215, "c": 11.456}, "sites": [["Cu", "8b", 0.25, 0.25, 0], ["Zn", "4a", 0, 0, 0.2297], ["Si", "4a", 0, 0, 0.7298], ["Te", "8c", 0, 0.2421, 0.8653], ["Se", "8d", 0.2351, 0, 0.6103]], "relaxed_in": "r²SCAN", "starting_structure": "a calculated one from the Open Quantum Materials Database"}, "values": {"has_imaginary_modes": false, "highest_frequency_cm-1": 381, "optical_frequencies_at_gamma_cm-1": [57, 60, 72, 90, 91, 97, 145, 150, 157, 157, 158, 176, 180, 180, 181, 191, 194, 200, 342, 346, 372], "highest_longitudinal_frequency_at_gamma_cm-1": 381, "frequencies_at_zone_boundary_cm-1": {"q = (1, 0, 0)": [40, 51, 54, 55, 55, 60, 77, 82, 129, 138, 144, 145, 160, 171, 174, 180, 185, 188, 192, 192, 198, 347, 365, 377], "q = (0, 1, 0)": [42, 50, 51, 51, 56, 70, 83, 87, 128, 130, 143, 151, 168, 171, 173, 178, 179, 185, 191, 195, 195, 352, 362, 376], "q = (0, 0, 1)": [47, 50, 58, 59, 59, 74, 76, 86, 103, 114, 151, 161, 172, 173, 174, 179, 180, 182, 188, 191, 192, 354, 356, 381], "q = (1/2, 1/2, 1/2)": [54, 55, 62, 63, 71, 83, 88, 92, 112, 117, 137, 148, 161, 171, 175, 178, 181, 187, 190, 196, 197, 352, 355, 362]}, "dispersion_cm-1": {"(ζ, 0, 0)": {"ζ = 0": [0, 0, 0, 58, 60, 72, 90, 91, 98, 150, 156, 157, 157, 158, 176, 180, 181, 186, 191, 194, 200, 346, 357, 372], "ζ = 1/4*": [20, 27, 42, 59, 65, 70, 86, 86, 102, 142, 151, 152, 163, 163, 176, 181, 181, 186, 191, 194, 199, 348, 357, 368], "ζ = 1/2*": [36, 50, 57, 65, 65, 74, 76, 88, 100, 133, 147, 153, 159, 168, 179, 181, 183, 185, 192, 194, 196, 355, 355, 366], "ζ = 3/4*": [48, 51, 54, 57, 66, 66, 74, 83, 116, 135, 145, 149, 158, 172, 177, 180, 184, 186, 192, 194, 195, 350, 362, 372], "ζ = 1": [40, 51, 54, 55, 55, 60, 77, 82, 129, 138, 144, 145, 160, 171, 174, 180, 185, 188, 192, 192, 198, 347, 365, 377]}, "(0, ζ, 0)": {"ζ = 0": [0, 0, 0, 57, 60, 72, 90, 91, 97, 145, 150, 157, 158, 158, 176, 180, 180, 186, 194, 196, 200, 342, 355, 372], "ζ = 1/4*": [19, 26, 43, 58, 64, 71, 87, 93, 94, 144, 150, 152, 160, 161, 176, 178, 179, 187, 191, 198, 199, 345, 355, 368], "ζ = 1/2*": [34, 50, 58, 62, 69, 79, 81, 88, 93, 143, 147, 148, 162, 166, 175, 175, 180, 186, 192, 197, 197, 352, 355, 366], "ζ = 3/4*": [42, 54, 57, 60, 61, 71, 75, 91, 111, 141, 143, 150, 166, 168, 174, 176, 182, 186, 191, 194, 197, 353, 359, 372], "ζ = 1": [42, 50, 51, 51, 56, 70, 83, 87, 128, 130, 143, 151, 168, 171, 173, 178, 179, 185, 191, 195, 195, 352, 362, 376]}, "(0, 0, ζ)": {"ζ = 0": [0, 0, 0, 57, 60, 72, 90, 91, 97, 145, 152, 157, 157, 158, 176, 180, 180, 181, 191, 196, 200, 342, 346, 381], "ζ = 1/4*": [18, 18, 29, 58, 60, 70, 88, 90, 95, 147, 149, 158, 159, 161, 175, 180, 180, 181, 191, 195, 199, 344, 348, 381], "ζ = 1/2*": [33, 34, 55, 58, 59, 66, 84, 86, 91, 140, 149, 159, 165, 165, 175, 179, 180, 181, 191, 193, 196, 348, 351, 380], "ζ = 3/4*": [43, 46, 58, 59, 61, 73, 78, 87, 90, 127, 150, 160, 170, 170, 175, 179, 181, 181, 190, 192, 193, 352, 355, 381], "ζ = 1": [47, 50, 58, 59, 59, 74, 76, 86, 103, 114, 151, 161, 172, 173, 174, 179, 180, 182, 188, 191, 192, 354, 356, 381]}}, "density_of_states": {"bin_width_cm-1": 20, "percent_of_modes": [0, 1, 12, 12, 9, 2, 6, 8, 15, 22, 0, 0, 0, 0, 0, 0, 0, 8, 5, 0]}, "mean_frequency_cm-1": 157, "mean_frequency_by_element_cm-1": {"Cu": 125, "Zn": 130, "Si": 323, "Te": 123, "Se": 154}, "debye_temperature_of_the_mean_frequency_K": 301, "widest_gap_cm-1": 142, "branch_groups": [{"branches": 21, "range_cm-1": [0, 200], "kinetic_energy_percent": {"Cu": 29, "Te": 28, "Se": 27, "Zn": 14}}, {"branches": 3, "range_cm-1": [342, 381], "kinetic_energy_percent": {"Si": 86}}], "zero_point_energy_meV_per_atom": 29.2, "vibrational_free_energy_meV_per_atom": {"50 K": 28, "100 K": 23, "200 K": 1, "298 K": -32, "600 K": -178, "1000 K": -429}, "vibrational_entropy_J_per_K_mol_atoms": {"50 K": 5.3, "100 K": 14.3, "200 K": 27.9, "298 K": 37.0, "600 K": 53.9, "1000 K": 66.5}, "isochoric_heat_capacity_J_per_K_mol_atoms": {"50 K": 9.0, "100 K": 16.7, "200 K": 22.0, "298 K": 23.5, "600 K": 24.6, "1000 K": 24.8}, "isochoric_specific_heat_at_298_K_J_per_g_K": 0.296, "mean_on_site_force_constant_N_per_m": {"Cu": 69, "Zn": 77, "Si": 187, "Te": 144, "Se": 131}, "rms_displacement_along_one_axis_at_298_K_Å": {"Cu": 0.126, "Zn": 0.121, "Si": 0.092, "Te": 0.097, "Se": 0.097}, "rms_displacement_along_one_axis_at_0_K_Å": {"Cu": 0.052, "Zn": 0.051, "Si": 0.049, "Te": 0.038, "Se": 0.042}, "rms_displacement_by_axis_at_298_K_Å": {"Cu": {"a": 0.125, "b": 0.127, "c": 0.126}, "Zn": {"a": 0.129, "b": 0.112, "c": 0.12}, "Si": {"a": 0.095, "b": 0.092, "c": 0.09}, "Te": {"a": 0.102, "b": 0.094, "c": 0.095}, "Se": {"a": 0.095, "b": 0.1, "c": 0.096}}}, "ground_state": {"method": "r²SCAN", "program": "dft", "energy_above_hull_meV_per_atom": 48, "magnetic_order": "none"}, "notes_on_the_results": {"notes": ["For the interpolation, each force constant, apart from the dipoles' part, which is summed by Ewald's method, is shared among its pair's periodic images, with weights that fall as the seventh power of their distance, and the shares are then adjusted to meet Born and Huang's conditions of rotational invariance and zero stress. That leaves the modes at the superlattice's own wavevectors as they were calculated.", "The zone's boundary is listed only where a wave doubles the cell. The softest mode there has 60% of its kinetic energy on Te and 40% on Cu, and moves the atoms mostly along a. Cu moves furthest.", "The dispersion's lines are in the reciprocal axes of the conventional cell, and run from Γ up to the wave that doubles the primitive cell. A point with * is interpolated, which is least sure for the lowest branches, and can make a real mode imaginary, or an imaginary one real. At ζ = 0 the longitudinal modes have their shift for that direction."]}, "run_times": {"this_property": ["r²SCAN single point (8 atoms, 288 k-points): 63 s on 4 vCPUs (AMD EPYC).", "r²SCAN single point, 62 runs: from 23 s (8 atoms, 288 k-points) to 2.3 min (16 atoms, 144 k-points) on 16 vCPUs, summing to 58 min.", "r²SCAN DFPT permittivity and Born charges with their ground state (8 atoms, 200 k-points, further k-points of its own for the field's response): 81 s on 16 vCPUs (AMD EPYC).", "phonopy, phonon spectrum and thermal properties from given force constants (8 atoms): 2 s on 4 vCPUs (Intel Xeon).", "phonopy, phonon spectrum and thermal properties from given force constants (8 atoms): 6 s on 1 vCPU (Intel Xeon).", "phonopy, phonon density of states from given force constants (8 atoms): 2 s on 1 vCPU (Intel Xeon).", "phonopy, phonon dispersion from given force constants (8 atoms): 1 s on 1 vCPU (Intel Xeon).", "Together these used 16 vCPU-hours."]}}